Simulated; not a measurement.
{"material": "amorphous Y₂O₃ on InGaAs₂", "family": "amorphous insulators on silicon, germanium and other cubic channels", "design": {"channel": "InGaAs2", "host": "Y", "guest": null, "share": 0.5, "nitrogen": 0}, "what": "band alignment of amorphous Y₂O₃ and InGaAs₂(001), as the mean of 10 stacks", "method": "A stack is periodic, with two abrupt interfaces on InGaAs₂(001), and has no native oxide, interlayer, hydrogen or fixed charge. Both of the channel's faces end in Ga and In. The insulator has just enough extra anions to take the electrons of the faces' cut bonds. The channel is an unstrained, ordered cell of eight atoms, and not a random alloy. The insulator was melted and quenched between the faces by the learned potential PET-MAD, with every mass set to 25 u, under restraints that keep the channel whole, its back bonds free of anions, the anions apart and the film unpolarised. Then r²SCAN relaxed it for up to about eight steps at one k-point, with the channel's inner planes held, and lined up the two sides by the potentials at their atoms. The insulator's edges are medians over 6 cells of the glass alone, which PET-MAD quenched and r²SCAN relaxed. They are from PBE0 with 1/ε∞ of exact exchange, in one snapshot of PET-MAD's zero-point and 300 K vibrations. The channel's edges are HSE06's at r²SCAN's lattice, with the valence edge raised as spin–orbit coupling raises r²SCAN's. The code is our DFT code, but for the channel's lattice and spin–orbit shift and the glass's ε∞, which are VASP's. The optical permittivity is from r²SCAN in VASP.", "check_against_measurements": {"summary": "This method failed its check, against internal photoemission from one group on 12 channels and photoemission from seven groups on silicon. Between channels, a change in the insulator's conduction edge over the channel's valence edge was 0.68 eV off (root mean square), where 0.5 was allowed and predicting no change gives 0.70. A change of insulator was 0.69 eV off for electrons, against 0.64, and 0.87 for holes, against 0.92. Without silica, both were about twice as far off as predicting no change. Against internal photoemission, the conduction edges of insulators other than silica lay 0.5 eV too low on silicon, on average, and 0.5 eV too high on germanium. Barriers for holes were 0.7 eV too high on average, and Al₂O₃'s and HfO₂'s on silicon 0.9 to 2.3 eV too high. Nine of the alloy channels weren't compared, SiGe among them. The channel's gap, which the barrier for electrons subtracts, is unchecked, as are the density, the permittivity and the bonds.", "properties": {}}, "caveats": ["The potential feels no long-range field, and it sets where the ions near the interface end up, and so the interface's dipole. Melting eight pairs again in r²SCAN moved their mean barriers by up to 0.7 eV, and the standard errors leave that out.", "A stack has a gap if r²SCAN gives it over 0.3 eV at its one k-point. The others are averaged in, and the mean is unsound if they are the majority.", "By our own rule, a cell is partly crystallised if its cations' strongest Bragg peak is over half a perfect crystal's. Glassy ones have 0.15 to 0.4 of it, and some lie between.", "The hybrid's gaps of these glasses can miss those of real films by about 2 eV either way. Silica's is 9.9 eV against a measured 8.9 (Afanas'ev and Stesmans, 2000)."], "percent_of_stacks_with_a_gap": 100.0, "channel_gap_ev": 0.52, "values": {"electron_barrier_ev": 2.441, "hole_barrier_ev": 2.502, "insulator_gap_ev": 5.464, "density_g_cm3": 4.997, "optical_permittivity": 3.81}, "standard_errors_of_sampling": {"electron_barrier_ev": 0.074, "hole_barrier_ev": 0.052, "insulator_gap_ev": 0.091, "density_g_cm3": 0.03, "optical_permittivity": 0.018}, "standard_deviation_between_stacks_ev": 0.125, "with_the_glass_edges_from": {"r2scan": {"electron_barrier_ev": 1.778, "hole_barrier_ev": 1.461}, "hse06": {"electron_barrier_ev": 2.048, "hole_barrier_ev": 2.186}, "dielectric_dependent_pbe0_at_rest": {"electron_barrier_ev": 2.426, "hole_barrier_ev": 2.662}}, "partly_crystallised_but_counted_with_the_rest": {"stacks": "1 of 10", "cells_of_the_glass": "3 of 6"}, "definitions": "The barrier for holes is the channel's valence edge less the insulator's, and that for electrons is the insulator's conduction edge less the channel's. By our own rule, the glass's valence edge passes over one filled level for every 20 anions, which in oxides usually puts it 0.2 to 0.7 eV under the highest, and with nitrogen can put it further. Its conduction edge passes over up to as many empty levels that are spread over fewer than ten atoms.", "run_times": ["r²SCAN and HSE06 on the channel's crystal in our DFT code (8 atoms): 279 s on 16 vCPUs (AMD EPYC).", "melt, quench and vibrations of the glass with PET-MAD, 6 runs (100 atoms): 794 to 1,457 s each on 4 vCPUs (AMD EPYC, Intel Xeon).", "r²SCAN relaxation of the glass in our DFT code, 6 runs (100 atoms): 71 to 793 s each on 16 vCPUs (AMD EPYC, Intel Xeon).", "levels of the glass in our DFT code, once with HSE06 and twice with dielectric-dependent PBE0, 6 runs (100 atoms): 268 to 374 s each on 16 vCPUs (AMD EPYC, Intel Xeon).", "melt and quench of the insulator on the channel with PET-MAD, 10 runs (235 atoms): 1,057 to 1,634 s each on 16 vCPUs (AMD EPYC).", "r²SCAN relaxation of the stack in our DFT code, 10 runs (235 atoms): 208 to 559 s each on 16 vCPUs (AMD EPYC, Intel Xeon)."]}